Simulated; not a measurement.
{"material": "HfIr₃ on 4H-SiC(000-1)", "family": "contacts to silicon carbide", "design": {"semiconductor": "4H-SiC", "face": "(000-1)", "contact": "HfIr3"}, "name": "HfIr₃ on 4H-SiC(000-1)", "semiconductor": "4H-SiC", "semiconductor_face": "(000-1)", "contact": "HfIr3", "contact_structure": "relaxed from COD 1522740", "contact_space_group": "Pm-3m", "spin": "none, so any magnetic order is left out", "terminating_element": null, "segregated_element": null, "method": "Periodic cells of alternating semiconductor and contact, each with two interfaces and its own orientation of the contact, which takes the strain. The learned potential PET-MAD chose each cell's endings and arrangement. Our DFT code then relaxed all but the semiconductor's middle in r²SCAN (PAW, 480 eV). A barrier joins r²SCAN's Fermi level to the bulk's HSE06 band edges through the electrostatic potential in that middle, with spin–orbit coupling in the valence edge. It is the named face's, and the interface energy is the mean of that face's and the opposite one's. The interface energy is against the bulk semiconductor and the strained contact, whose strain energy is the learned potential's, at the chemical potentials given, which are in the middle of any range that is left free, and against the pure element for any added atoms. That with no reservoir has each cell at the potentials that favour it least, of those that the two crystals allow. A relaxation has settled once its forces are under 0.12 eV/Å and the next step promises under 0.03 eV, or once they are under 0.35 eV/Å and two steps have gained under 0.03 eV.", "check_against_measurements": {"summary": "This method failed its comparison with measurements on such contacts. Against 8 published barriers of cleanly laid or reacted contacts on bare 6H-SiC, it was 0.39 eV off (root mean square), and 0.18 eV too high on average. Seven more, on oxygen-covered 3C-SiC, were 0.71 eV too low. Over all 15, the difference between two contacts was 0.51 eV off, which is worse than the 0.41 eV of predicting none, and had the right sign in only 12 of 23 pairs that differ by 0.2 eV or more. Most compounds, and interface energies, are unchecked. The calculated gaps are 0.11 to 0.14 eV under the measured ones in Hara's thesis (Kyoto University). So these values are this method's, and aren't known to be a real contact's.", "properties": {}}, "notes": ["on this polar face the barrier is rough, as the potential's slope in the semiconductor's middle is followed in a straight line to the face", "every interface is clean and at 0 K; the search lets the outer 3 to 4 Å of each crystal mix, which for a reactive metal can take up most or all of the contact, as that may be only 11 Å thick", "the search is short and can miss the lowest arrangement, and the barriers have no image lowering or band bending", "the k-mesh is shifted to leave out the zone's centre, so states at a band's very edge aren't sampled; a negative barrier means that the Fermi level lies in the band, and its size is rough", "VASP supplied the band edges' small steps from the k-mesh to the true extrema, and the spin–orbit shift", "the search could add or remove outer atoms, so the element that meets the contact needn't be the one that usually ends this face"], "electron_barrier_eV": 1.22, "hole_barrier_eV": 1.91, "hse06_band_gap_eV": 3.14, "interface_energy_J_per_m2": 1.23, "interface_energy_with_no_reservoir_J_per_m2": 1.81, "values_are": "means over the cells", "cells_without_a_result": 0, "barrier_standard_error_eV": 0.5, "barrier_standard_error_is": "from these cells' scatter", "chemical_potentials_against_the_elements_eV": {"Si": -0.36, "C": -0.36, "Hf": -1.7, "Ir": -0.57}, "cells": [{"contact_face": "(100)", "contact_strains_percent": [-0.7, -4.4], "area_angstrom2": 73.7, "formula": "C72Hf20Ir59Si82", "electron_barrier_eV": 0.72, "hole_barrier_eV": 2.42, "interface_energy_J_per_m2": 1.16, "rough_electron_barrier_at_the_opposite_face_eV": 1.52, "k_mesh": [6, 2, 1], "largest_force_eV_per_angstrom": 0.113, "relaxation_settled": true, "thickest_mixed_layer_angstrom": 0.8, "contact_atoms": 79, "contact_atoms_over_3.6_angstrom_from_the_semiconductors": 51, "structure_from_the_learned_potential": {"lattice_angstrom": [[4.614, 2.664, 0.0], [-9.227, 10.655, 0.0], [1.849, -1.023, 38.04]], "species": ["Ir", "Ir", "Ir", "Ir", "Ir", "Ir", "Ir", "Ir", "Ir", "Ir", "Si", "Ir", "Hf", "Hf", "Hf", "Hf", "Ir", "Hf", "Ir", "Ir", "Si", "Si", "Si", "Si", "Si", "Si", "Si", "Si", "Si", "C", "C", "C", "C", "C", "C", "C", "C", "C", "Si", "Si", "Si", "Si", "Si", "Si", "Si", "Si", "Si", "C", "C", "C", "C", "C", "C", "C", "C", "C", "Si", "Si", "Si", "Si", "Si", "Si", "Si", "Si", "Si", "C", "C", "C", "C", "C", "C", "C", "C", "C", "Si", "Si", "Si", "Si", "Si", "Si", "Si", "Si", "Si", "C", "C", "C", "C", "C", "C", "C", "C", "C", "Si", "Si", "Si", "Si", "Si", "Si", "Si", "Si", "Si", "C", "C", "C", "C", "C", "C", "C", "C", "C", "Si", "Si", "Si", "Si", "Si", "Si", "Si", "Si", "Si", "C", "C", "C", "C", "C", "C", "C", "C", "C", "Si", "Si", "Si", "Si", "Si", "Si", "Si", "Si", "Si", "C", "C", "C", "C", "C", "C", "C", "C", "C", "Si", "Si", "Si", "Si", "Si", "Si", "Si", "Si", "Si", "C", "C", "C", "C", "C", "C", "C", "C", "C", "Si", "Si", "Si", "Si", "Si", "Si", "Si", "Si", "Si", "Ir", "Ir", "Ir", "Ir", "Ir", "Ir", "Ir", "Ir", "Ir", "Ir", "Ir", "Ir", "Hf", "Hf", "Ir", "Ir", "Ir", "Hf", "Hf", "Hf", "Ir", "Ir", "Ir", "Ir", "Ir", "Ir", "Ir", "Ir", "Ir", "Ir", "Hf", "Hf", "Hf", "Hf", "Hf", "Ir", "Ir", "Ir", "Ir", "Ir", "Ir", "Ir", "Ir", "Ir", "Ir", "Ir", "Ir", "Ir", "Ir", "Ir", "Hf", "Hf", "Hf", "Hf", "Hf", "Ir", "Ir", "Ir", "Ir", "Ir"], "cartesian_positions_angstrom": [[-2.275, 4.494, -14.703], [0.004, 5.816, -14.701], [-1.376, 8.229, -14.678], [-8.79, 10.372, -14.667], [-3.649, 6.919, -14.665], [-6.438, 11.736, -14.664], [-0.925, 2.084, -14.651], [1.374, 3.413, -14.647], [-2.755, 10.589, -14.625], [-5.004, 9.291, -14.594], [-6.864, 9.844, -13.233], [-4.077, 5.04, -12.766], [-5.485, 7.316, -12.771], [1.789, 5.332, -12.767], [0.925, 1.523, -12.735], [-1.773, 6.357, -12.69], [-0.488, 3.933, -12.636], [-4.595, 11.255, -12.644], [3.193, 2.902, -12.621], [-3.244, 8.796, -12.477], [-3.238, 5.262, -10.518], [-6.237, 10.592, -10.487], [4.484, 2.69, -10.475], [-0.033, 5.231, -10.482], [-3.031, 10.492, -10.413], [-1.605, 8.081, -10.421], [1.672, 2.806, -10.392], [-1.368, 2.732, -10.376], [-4.453, 8.073, -10.32], [-4.62, 11.5, -9.937], [-1.596, 6.215, -9.944], [1.5, 0.92, -9.915], [1.549, 6.165, -9.858], [-6.143, 8.846, -9.834], [-4.646, 6.262, -9.766], [0.097, 3.572, -9.632], [3.136, 3.631, -9.625], [-3.036, 8.885, -9.51], [-1.561, 6.214, -7.959], [-4.623, 11.527, -7.947], [1.521, 0.904, -7.939], [1.542, 6.198, -7.924], [-6.152, 8.87, -7.896], [-4.624, 6.228, -7.87], [0.032, 3.563, -7.796], [3.093, 3.581, -7.792], [-3.064, 8.882, -7.716], [-7.703, 9.77, -7.327], [-0.012, 7.093, -7.312], [-6.152, 12.418, -7.298], [-1.548, 4.449, -7.288], [-4.639, 9.782, -7.245], [-3.073, 7.077, -7.231], [0.028, 1.78, -7.213], [-6.134, 7.126, -7.198], [1.554, 4.463, -7.201], [0.015, 1.775, -5.333], [-7.696, 9.77, -5.382], [-6.152, 12.422, -5.371], [-6.141, 7.114, -5.324], [-4.628, 9.78, -5.346], [-0.007, 7.097, -5.38], [-3.071, 7.086, -5.342], [1.542, 4.454, -5.328], [-1.546, 4.447, -5.37], [1.546, 0.881, -4.726], [-6.16, 8.891, -4.72], [-4.614, 11.552, -4.73], [-4.612, 6.206, -4.719], [-3.082, 8.879, -4.726], [-3.079, 3.565, -4.723], [-1.533, 6.213, -4.723], [3.08, 3.546, -4.724], [-0.004, 3.557, -4.722], [1.538, 0.888, -2.832], [-6.152, 8.879, -2.832], [-4.614, 11.543, -2.832], [-4.614, 6.215, -2.832], [-3.076, 8.879, -2.832], [-3.076, 3.552, -2.832], [-1.538, 6.215, -2.832], [3.076, 3.552, -2.832], [0.0, 3.552, -2.832], [-6.152, 10.655, -2.209], [-4.614, 7.991, -2.209], [-3.076, 10.655, -2.209], [-3.076, 5.327, -2.209], [-1.538, 7.991, -2.209], [-1.538, 2.664, -2.209], [0.0, 5.327, -2.209], [0.0, 0.0, -2.209], [1.538, 2.664, -2.209], [-6.152, 10.655, -0.315], [-4.614, 7.991, -0.315], [-3.076, 10.655, -0.315], [-3.076, 5.327, -0.315], [-1.538, 7.991, -0.315], [-1.538, 2.664, -0.315], [0.0, 5.327, -0.315], [0.0, 0.0, -0.315], [1.538, 2.664, -0.315], [1.538, 0.888, 0.315], [-6.152, 8.879, 0.315], [-4.614, 11.543, 0.315], [-4.614, 6.215, 0.315], [-3.076, 8.879, 0.315], [-3.076, 3.552, 0.315], [-1.538, 6.215, 0.315], [3.076, 3.552, 0.315], [0.0, 3.552, 0.315], [1.538, 0.888, 2.203], [-6.152, 8.879, 2.203], [-4.614, 11.543, 2.203], [-4.614, 6.215, 2.203], [-3.076, 8.879, 2.203], [-3.076, 3.552, 2.203], [-1.538, 6.215, 2.203], [3.076, 3.552, 2.203], [0.0, 3.552, 2.203], [0.0, 1.776, 2.826], [-7.69, 9.767, 2.826], [-6.152, 12.431, 2.826], [-6.152, 7.103, 2.826], [-4.614, 9.767, 2.826], [0.0, 7.103, 2.826], [-3.076, 7.103, 2.826], [1.538, 4.44, 2.826], [-1.538, 4.44, 2.826], [-0.005, 1.783, 4.708], [-7.699, 9.775, 4.699], [-6.148, 12.421, 4.705], [-6.158, 7.111, 4.705], [-4.611, 9.754, 4.7], [0.007, 7.103, 4.739], [-3.071, 7.095, 4.708], [1.542, 4.445, 4.739], [-1.543, 4.436, 4.726], [1.528, 0.901, 5.336], [-6.168, 8.898, 5.331], [-4.605, 11.518, 5.332], [-4.623, 6.235, 5.353], [-3.068, 8.862, 5.336], [-3.065, 3.557, 5.435], [-1.535, 6.206, 5.358], [3.088, 3.532, 5.354], [-0.006, 3.557, 5.358], [-6.19, 8.928, 7.197], [-4.588, 11.482, 7.198], [1.514, 0.913, 7.206], [-3.063, 8.844, 7.206], [-4.652, 6.271, 7.23], [-1.536, 6.209, 7.236], [3.108, 3.487, 7.231], [-0.004, 3.552, 7.236], [-3.059, 3.559, 7.375], [-4.666, 8.101, 7.843], [-4.542, 13.215, 7.844], [-6.187, 10.73, 7.843], [-3.025, 10.583, 7.843], [1.522, 2.7, 7.871], [-1.512, 7.956, 7.87], [-3.119, 5.43, 7.91], [-1.469, 2.571, 7.911], [-0.01, 5.318, 7.925], [-4.93, 8.606, 9.671], [-4.238, 12.73, 9.673], [-3.413, 5.992, 9.721], [-6.387, 11.123, 9.692], [-1.131, 2.031, 9.723], [-2.784, 10.213, 9.693], [1.4, 2.954, 9.749], [-1.352, 7.724, 9.749], [-0.006, 5.323, 9.815], [-4.592, 10.66, 11.094], [-6.904, 9.337, 11.097], [-5.5, 6.902, 11.118], [0.915, 1.118, 11.12], [3.227, 2.441, 11.119], [-3.186, 8.221, 11.122], [0.5, 7.146, 11.275], [1.824, 4.851, 11.277], [-0.472, 3.524, 11.304], [-1.795, 5.819, 11.307], [-5.07, 8.828, 13.222], [-4.117, 12.505, 13.222], [-6.459, 11.232, 13.291], [-2.731, 10.101, 13.291], [-2.29, 4.006, 13.304], [1.388, 2.962, 13.28], [-1.354, 7.714, 13.281], [-3.691, 6.427, 13.337], [-0.895, 1.582, 13.338], [0.019, 5.34, 13.461], [0.946, 1.07, 15.289], [-4.593, 10.667, 15.267], [-1.842, 5.883, 15.331], [1.877, 4.797, 15.331], [-5.521, 6.946, 15.291], [-0.442, 3.456, 15.33], [3.253, 2.399, 15.291], [-3.213, 8.276, 15.291], [0.478, 7.22, 15.333], [-6.899, 9.332, 15.268], [-0.903, 1.599, 17.33], [-6.44, 11.19, 17.307], [-3.682, 6.418, 17.334], [0.014, 5.341, 17.332], [-2.755, 10.144, 17.312], [1.406, 2.929, 17.319], [-4.131, 12.522, 17.302], [-1.375, 7.752, 17.323], [-2.292, 4.009, 17.326], [-5.059, 8.808, 17.304], [0.941, 1.072, 19.324], [-4.597, 10.663, 19.334], [-1.83, 5.879, 19.335], [1.864, 4.802, 19.336], [-5.517, 6.948, 19.34], [-0.446, 3.468, 19.332], [3.25, 2.399, 19.325], [-3.214, 8.277, 19.338], [0.482, 7.211, 19.338], [-6.9, 9.332, 19.34], [-0.912, 1.599, 21.323], [-6.454, 11.209, 21.32], [-3.669, 6.419, 21.341], [0.016, 5.337, 21.301], [-2.748, 10.128, 21.317], [1.396, 2.929, 21.344], [-4.142, 12.532, 21.345], [-1.361, 7.742, 21.351], [-2.29, 4.014, 21.374], [-5.056, 8.807, 21.404]]}, "structure_relaxed_in_r2scan": {"lattice_angstrom": [[4.614, 2.664, 0.0], [-9.227, 10.655, 0.0], [1.817, -1.019, 38.101]], "species": ["Ir", "Ir", "Ir", "Ir", "Ir", "Ir", "Ir", "Ir", "Ir", "Ir", "Si", "Ir", "Hf", "Hf", "Hf", "Hf", "Ir", "Hf", "Ir", "Ir", "Si", "Si", "Si", "Si", "Si", "Si", "Si", "Si", "Si", "C", "C", "C", "C", "C", "C", "C", "C", "C", "Si", "Si", "Si", "Si", "Si", "Si", "Si", "Si", "Si", "C", "C", "C", "C", "C", "C", "C", "C", "C", "Si", "Si", "Si", "Si", "Si", "Si", "Si", "Si", "Si", "C", "C", "C", "C", "C", "C", "C", "C", "C", "Si", "Si", "Si", "Si", "Si", "Si", "Si", "Si", "Si", "C", "C", "C", "C", "C", "C", "C", "C", "C", "Si", "Si", "Si", "Si", "Si", "Si", "Si", "Si", "Si", "C", "C", "C", "C", "C", "C", "C", "C", "C", "Si", "Si", "Si", "Si", "Si", "Si", "Si", "Si", "Si", "C", "C", "C", "C", "C", "C", "C", "C", "C", "Si", "Si", "Si", "Si", "Si", "Si", "Si", "Si", "Si", "C", "C", "C", "C", "C", "C", "C", "C", "C", "Si", "Si", "Si", "Si", "Si", "Si", "Si", "Si", "Si", "C", "C", "C", "C", "C", "C", "C", "C", "C", "Si", "Si", "Si", "Si", "Si", "Si", "Si", "Si", "Si", "Ir", "Ir", "Ir", "Ir", "Ir", "Ir", "Ir", "Ir", "Ir", "Ir", "Ir", "Ir", "Hf", "Hf", "Ir", "Ir", "Ir", "Hf", "Hf", "Hf", "Ir", "Ir", "Ir", "Ir", "Ir", "Ir", "Ir", "Ir", "Ir", "Ir", "Hf", "Hf", "Hf", "Hf", "Hf", "Ir", "Ir", "Ir", "Ir", "Ir", "Ir", "Ir", "Ir", "Ir", "Ir", "Ir", "Ir", "Ir", "Ir", "Ir", "Hf", "Hf", "Hf", "Hf", "Hf", "Ir", "Ir", "Ir", "Ir", "Ir"], "cartesian_positions_angstrom": [[-2.242, 4.489, -14.71], [0.046, 5.814, -14.714], [-1.331, 8.216, -14.688], [-8.753, 10.358, -14.683], [-3.615, 6.92, -14.674], [-6.415, 11.716, -14.693], [-0.892, 2.091, -14.67], [1.418, 3.416, -14.668], [-2.723, 10.591, -14.649], [-4.985, 9.289, -14.63], [-6.839, 9.832, -13.254], [-4.045, 5.041, -12.761], [-5.442, 7.294, -12.777], [1.819, 5.351, -12.756], [0.952, 1.524, -12.749], [-1.721, 6.339, -12.676], [-0.429, 3.916, -12.611], [-4.588, 11.238, -12.659], [3.229, 2.894, -12.632], [-3.216, 8.794, -12.49], [-3.253, 5.261, -10.516], [-6.239, 10.606, -10.469], [4.462, 2.692, -10.489], [-0.04, 5.223, -10.476], [-3.024, 10.495, -10.414], [-1.614, 8.084, -10.437], [1.641, 2.809, -10.405], [-1.386, 2.742, -10.367], [-4.466, 8.081, -10.326], [-4.623, 11.507, -9.918], [-1.602, 6.21, -9.93], [1.486, 0.918, -9.899], [1.531, 6.174, -9.828], [-6.151, 8.858, -9.805], [-4.661, 6.267, -9.756], [0.082, 3.564, -9.614], [3.107, 3.64, -9.636], [-3.039, 8.887, -9.515], [-1.569, 6.212, -7.964], [-4.624, 11.527, -7.949], [1.51, 0.901, -7.941], [1.53, 6.195, -7.918], [-6.161, 8.871, -7.892], [-4.638, 6.232, -7.874], [0.022, 3.556, -7.796], [3.078, 3.582, -7.809], [-3.071, 8.881, -7.73], [-7.709, 9.771, -7.304], [-0.022, 7.095, -7.299], [-6.159, 12.42, -7.292], [-1.555, 4.447, -7.271], [-4.642, 9.78, -7.234], [-3.082, 7.079, -7.225], [0.015, 1.774, -7.203], [-6.146, 7.124, -7.188], [1.543, 4.458, -7.187], [0.009, 1.773, -5.336], [-7.7, 9.769, -5.38], [-6.155, 12.421, -5.376], [-6.145, 7.114, -5.328], [-4.631, 9.778, -5.349], [-0.012, 7.097, -5.381], [-3.076, 7.085, -5.347], [1.538, 4.452, -5.329], [-1.551, 4.447, -5.368], [1.543, 0.882, -4.718], [-6.163, 8.889, -4.712], [-4.617, 11.55, -4.723], [-4.616, 6.207, -4.711], [-3.083, 8.878, -4.72], [-3.083, 3.563, -4.714], [-1.537, 6.214, -4.715], [3.076, 3.545, -4.716], [-0.008, 3.555, -4.713], [1.538, 0.888, -2.832], [-6.152, 8.879, -2.832], [-4.614, 11.543, -2.832], [-4.614, 6.215, -2.832], [-3.076, 8.879, -2.832], [-3.076, 3.552, -2.832], [-1.538, 6.215, -2.832], [3.076, 3.552, -2.832], [0.0, 3.552, -2.832], [-6.152, 10.655, -2.209], [-4.614, 7.991, -2.209], [-3.076, 10.655, -2.209], [-3.076, 5.327, -2.209], [-1.538, 7.991, -2.209], [-1.538, 2.664, -2.209], [0.0, 5.327, -2.209], [0.0, 0.0, -2.209], [1.538, 2.664, -2.209], [-6.152, 10.655, -0.315], [-4.614, 7.991, -0.315], [-3.076, 10.655, -0.315], [-3.076, 5.327, -0.315], [-1.538, 7.991, -0.315], [-1.538, 2.664, -0.315], [0.0, 5.327, -0.315], [0.0, 0.0, -0.315], [1.538, 2.664, -0.315], [1.538, 0.888, 0.315], [-6.152, 8.879, 0.315], [-4.614, 11.543, 0.315], [-4.614, 6.215, 0.315], [-3.076, 8.879, 0.315], [-3.076, 3.552, 0.315], [-1.538, 6.215, 0.315], [3.076, 3.552, 0.315], [0.0, 3.552, 0.315], [1.538, 0.888, 2.203], [-6.152, 8.879, 2.203], [-4.614, 11.543, 2.203], [-4.614, 6.215, 2.203], [-3.076, 8.879, 2.203], [-3.076, 3.552, 2.203], [-1.538, 6.215, 2.203], [3.076, 3.552, 2.203], [0.0, 3.552, 2.203], [0.0, 1.776, 2.826], [-7.69, 9.767, 2.826], [-6.152, 12.431, 2.826], [-6.152, 7.103, 2.826], [-4.614, 9.767, 2.826], [0.0, 7.103, 2.826], [-3.076, 7.103, 2.826], [1.538, 4.44, 2.826], [-1.538, 4.44, 2.826], [-0.004, 1.783, 4.712], [-7.7, 9.774, 4.704], [-6.149, 12.419, 4.71], [-6.16, 7.11, 4.71], [-4.613, 9.753, 4.704], [0.007, 7.104, 4.74], [-3.071, 7.095, 4.712], [1.543, 4.444, 4.74], [-1.539, 4.438, 4.727], [1.526, 0.901, 5.333], [-6.17, 8.898, 5.328], [-4.606, 11.516, 5.328], [-4.626, 6.237, 5.349], [-3.07, 8.861, 5.332], [-3.064, 3.557, 5.42], [-1.534, 6.209, 5.352], [3.089, 3.53, 5.348], [-0.003, 3.558, 5.352], [-6.192, 8.929, 7.203], [-4.59, 11.481, 7.203], [1.516, 0.912, 7.21], [-3.065, 8.847, 7.21], [-4.653, 6.27, 7.232], [-1.535, 6.211, 7.236], [3.104, 3.489, 7.232], [-0.002, 3.555, 7.237], [-3.07, 3.555, 7.362], [-4.667, 8.104, 7.838], [-4.542, 13.214, 7.838], [-6.189, 10.735, 7.844], [-3.024, 10.581, 7.844], [1.521, 2.7, 7.865], [-1.514, 7.957, 7.864], [-3.116, 5.422, 7.889], [-1.476, 2.579, 7.889], [-0.019, 5.316, 7.917], [-4.919, 8.584, 9.681], [-4.253, 12.757, 9.681], [-3.375, 5.921, 9.712], [-6.38, 11.112, 9.708], [-1.172, 2.107, 9.712], [-2.794, 10.228, 9.708], [1.412, 2.937, 9.755], [-1.364, 7.744, 9.754], [-0.01, 5.321, 9.822], [-4.589, 10.667, 11.1], [-6.897, 9.337, 11.1], [-5.493, 6.902, 11.125], [0.922, 1.119, 11.125], [3.231, 2.444, 11.127], [-3.183, 8.23, 11.127], [0.481, 7.156, 11.278], [1.824, 4.829, 11.276], [-0.447, 3.516, 11.31], [-1.793, 5.847, 11.311], [-5.064, 8.825, 13.222], [-4.118, 12.508, 13.222], [-6.453, 11.224, 13.308], [-2.73, 10.11, 13.308], [-2.288, 4.007, 13.299], [1.396, 2.953, 13.292], [-1.358, 7.724, 13.29], [-3.684, 6.42, 13.353], [-0.896, 1.59, 13.352], [0.022, 5.341, 13.448], [0.949, 1.066, 15.305], [-4.592, 10.663, 15.285], [-1.835, 5.876, 15.335], [1.873, 4.802, 15.33], [-5.522, 6.948, 15.306], [-0.445, 3.465, 15.332], [3.257, 2.394, 15.306], [-3.218, 8.282, 15.306], [0.478, 7.216, 15.336], [-6.902, 9.335, 15.288], [-0.9, 1.599, 17.348], [-6.436, 11.193, 17.336], [-3.674, 6.411, 17.35], [0.019, 5.342, 17.355], [-2.754, 10.14, 17.34], [1.409, 2.929, 17.33], [-4.127, 12.52, 17.318], [-1.374, 7.754, 17.333], [-2.288, 4.008, 17.342], [-5.061, 8.808, 17.328], [0.943, 1.072, 19.357], [-4.598, 10.658, 19.363], [-1.827, 5.876, 19.368], [1.867, 4.802, 19.363], [-5.513, 6.944, 19.367], [-0.445, 3.471, 19.36], [3.247, 2.404, 19.36], [-3.219, 8.275, 19.363], [0.485, 7.212, 19.37], [-6.899, 9.332, 19.365], [-0.903, 1.599, 21.363], [-6.459, 11.211, 21.355], [-3.664, 6.402, 21.373], [0.027, 5.34, 21.349], [-2.745, 10.129, 21.348], [1.398, 2.935, 21.38], [-4.144, 12.532, 21.376], [-1.363, 7.738, 21.39], [-2.275, 4.008, 21.393], [-5.055, 8.803, 21.449]]}}, {"contact_face": "(110)", "contact_strains_percent": [4.0, -4.4], "area_angstrom2": 65.5, "formula": "C64Hf12Ir40Si74", "electron_barrier_eV": 1.73, "hole_barrier_eV": 1.41, "interface_energy_J_per_m2": 1.3, "rough_electron_barrier_at_the_opposite_face_eV": 1.0, "k_mesh": [6, 2, 1], "largest_force_eV_per_angstrom": 0.087, "relaxation_settled": true, "thickest_mixed_layer_angstrom": 0.6, "contact_atoms": 52, "contact_atoms_over_3.6_angstrom_from_the_semiconductors": 26, "structure_from_the_learned_potential": {"lattice_angstrom": [[4.614, 2.664, 0.0], [-6.152, 10.655, 0.0], [1.203, 2.409, 34.539]], "species": ["Ir", "Ir", "Ir", "Ir", "Ir", "Ir", "Hf", "Hf", "Hf", "Ir", "Ir", "Ir", "Si", "Si", "Ir", "Ir", "Ir", "Ir", "Si", "Si", "Si", "Si", "Si", "Si", "Si", "Si", "C", "C", "C", "C", "C", "C", "C", "C", "Si", "Si", "Si", "Si", "Si", "Si", "Si", "Si", "C", "C", "C", "C", "C", "C", "C", "C", "Si", "Si", "Si", "Si", "Si", "Si", "Si", "Si", "C", "C", "C", "C", "C", "C", "C", "C", "Si", "Si", "Si", "Si", "Si", "Si", "Si", "Si", "C", "C", "C", "C", "C", "C", "C", "C", "Si", "Si", "Si", "Si", "Si", "Si", "Si", "Si", "C", "C", "C", "C", "C", "C", "C", "C", "Si", "Si", "Si", "Si", "Si", "Si", "Si", "Si", "C", "C", "C", "C", "C", "C", "C", "C", "Si", "Si", "Si", "Si", "Si", "Si", "Si", "Si", "C", "C", "C", "C", "C", "C", "C", "C", "Si", "Si", "Si", "Si", "Si", "Si", "Si", "Si", "C", "C", "C", "C", "C", "C", "C", "C", "Si", "Si", "Si", "Si", "Si", "Si", "Si", "Si", "Ir", "Ir", "Ir", "Ir", "Ir", "Ir", "Ir", "Ir", "Hf", "Ir", "Hf", "Hf", "Ir", "Ir", "Ir", "Ir", "Ir", "Ir", "Hf", "Hf", "Hf", "Ir", "Ir", "Ir", "Ir", "Ir", "Ir", "Ir", "Ir", "Ir", "Hf", "Hf", "Hf", "Ir", "Ir", "Ir"], "cartesian_positions_angstrom": [[-2.231, 12.663, -15.033], [-2.434, 7.806, -15.009], [-0.445, 4.255, -14.988], [1.896, 5.573, -14.964], [-4.534, 11.343, -14.87], [-0.142, 9.133, -14.826], [-0.262, 6.623, -13.665], [-2.342, 10.271, -13.636], [1.701, 3.181, -13.638], [-0.576, 1.764, -13.553], [-4.64, 8.935, -13.394], [-2.577, 5.355, -13.361], [-2.731, 7.639, -12.656], [-1.93, 12.885, -12.634], [-0.434, 4.125, -12.292], [1.836, 5.576, -12.241], [-0.241, 9.073, -12.095], [-4.384, 11.519, -12.071], [-3.042, 5.319, -10.553], [1.565, 2.699, -10.452], [-1.581, 8.003, -10.379], [-0.003, 5.358, -10.386], [-0.03, 10.693, -10.362], [-3.043, 10.65, -10.344], [-1.49, 2.638, -10.348], [-1.545, 13.3, -10.31], [1.546, 6.245, -9.808], [0.034, 3.55, -9.768], [-1.556, 6.229, -9.804], [0.021, 8.868, -9.782], [1.537, 0.899, -9.737], [3.088, 3.546, -9.742], [-3.097, 8.887, -9.746], [-1.536, 11.539, -9.707], [-1.552, 6.218, -7.896], [1.54, 6.224, -7.892], [0.0, 8.877, -7.891], [0.007, 3.556, -7.868], [3.078, 3.551, -7.851], [-3.083, 8.882, -7.852], [-4.605, 11.552, -7.853], [-1.534, 11.542, -7.826], [-0.006, 7.101, -7.284], [-1.539, 4.444, -7.275], [1.54, 4.452, -7.263], [0.002, 1.781, -7.254], [-3.082, 7.1, -7.263], [-1.535, 9.758, -7.252], [-4.613, 9.776, -7.239], [-3.075, 12.434, -7.235], [-3.077, 12.433, -5.338], [0.001, 1.781, -5.347], [-1.535, 9.762, -5.347], [-4.612, 9.771, -5.339], [-0.001, 7.104, -5.364], [-3.077, 7.1, -5.354], [1.538, 4.447, -5.353], [-1.539, 4.443, -5.36], [-1.538, 11.541, -4.723], [1.536, 0.891, -4.719], [0.002, 8.876, -4.727], [-3.076, 8.877, -4.725], [1.537, 6.221, -4.731], [-1.537, 6.216, -4.733], [3.075, 3.556, -4.726], [-0.0, 3.557, -4.729], [-1.538, 11.543, -2.832], [1.538, 0.888, -2.832], [0.0, 8.879, -2.832], [-3.076, 8.879, -2.832], [1.538, 6.215, -2.832], [-1.538, 6.215, -2.832], [3.076, 3.552, -2.832], [0.0, 3.552, -2.832], [0.0, 10.655, -2.209], [-3.076, 10.655, -2.209], [-3.076, 5.327, -2.209], [-1.538, 7.991, -2.209], [-1.538, 2.664, -2.209], [0.0, 5.327, -2.209], [0.0, 0.0, -2.209], [1.538, 2.664, -2.209], [0.0, 10.655, -0.315], [-3.076, 10.655, -0.315], [-3.076, 5.327, -0.315], [-1.538, 7.991, -0.315], [-1.538, 2.664, -0.315], [0.0, 5.327, -0.315], [0.0, 0.0, -0.315], [1.538, 2.664, -0.315], [-1.538, 11.543, 0.315], [1.538, 0.888, 0.315], [0.0, 8.879, 0.315], [-3.076, 8.879, 0.315], [1.538, 6.215, 0.315], [-1.538, 6.215, 0.315], [3.076, 3.552, 0.315], [0.0, 3.552, 0.315], [-1.538, 11.543, 2.203], [1.538, 0.888, 2.203], [0.0, 8.879, 2.203], [-3.076, 8.879, 2.203], [1.538, 6.215, 2.203], [-1.538, 6.215, 2.203], [3.076, 3.552, 2.203], [0.0, 3.552, 2.203], [-3.076, 12.431, 2.826], [0.0, 1.776, 2.826], [-1.538, 9.767, 2.826], [-4.614, 9.767, 2.826], [0.0, 7.103, 2.826], [-3.076, 7.103, 2.826], [1.538, 4.44, 2.826], [-1.538, 4.44, 2.826], [-3.074, 12.435, 4.732], [-0.003, 1.769, 4.724], [-1.542, 9.771, 4.713], [-4.612, 9.77, 4.727], [0.006, 7.091, 4.705], [-3.081, 7.116, 4.722], [1.545, 4.424, 4.732], [-1.543, 4.444, 4.708], [-1.54, 11.545, 5.354], [1.54, 0.887, 5.361], [-0.014, 8.862, 5.318], [-3.069, 8.897, 5.385], [1.552, 6.199, 5.342], [-1.542, 6.232, 5.338], [3.093, 3.548, 5.405], [-0.024, 3.544, 5.337], [-0.016, 8.837, 7.185], [-0.048, 3.552, 7.217], [-1.544, 6.241, 7.222], [1.565, 6.187, 7.23], [-1.519, 11.545, 7.242], [1.546, 0.901, 7.254], [-3.073, 8.912, 7.298], [3.11, 3.537, 7.337], [-0.001, 10.61, 7.758], [-3.065, 5.304, 7.751], [-0.01, 5.349, 7.767], [1.498, 2.682, 7.795], [-3.064, 10.731, 7.938], [-6.068, 10.612, 7.949], [-1.556, 7.993, 7.964], [3.064, 5.31, 8.008], [0.184, 10.185, 9.536], [1.222, 3.051, 9.581], [-3.191, 5.555, 9.58], [0.156, 5.178, 9.602], [-3.056, 11.041, 9.861], [-5.739, 10.423, 9.885], [-1.797, 7.958, 9.949], [2.899, 5.134, 10.068], [2.954, 2.695, 11.04], [-3.866, 9.107, 11.06], [-1.47, 5.728, 11.132], [1.138, 6.597, 11.176], [-1.353, 10.068, 11.234], [0.352, 1.725, 11.242], [-3.707, 6.472, 12.587], [-1.602, 2.853, 12.656], [0.695, 4.18, 12.635], [-1.159, 12.604, 12.699], [-1.382, 7.806, 12.776], [-3.492, 11.312, 12.806], [0.81, 6.632, 13.969], [-1.499, 5.29, 13.972], [-3.591, 8.87, 14.047], [2.841, 3.121, 14.041], [0.524, 1.781, 14.043], [-1.267, 10.21, 14.06], [-1.666, 2.891, 15.44], [-3.686, 6.409, 15.359], [-5.752, 9.99, 15.436], [0.648, 4.219, 15.375], [-1.387, 7.748, 15.457], [-3.442, 11.315, 15.479], [0.525, 1.772, 16.794], [-1.52, 5.327, 16.805], [-3.566, 8.862, 16.835], [2.834, 3.095, 16.843], [0.774, 6.665, 16.817], [-1.253, 10.189, 16.789], [0.655, 4.218, 18.181], [-1.407, 7.767, 18.23], [-3.44, 11.305, 18.24], [-1.658, 2.882, 18.193], [-3.699, 6.433, 18.18], [-5.743, 9.97, 18.211]]}, "structure_relaxed_in_r2scan": {"lattice_angstrom": [[4.614, 2.664, 0.0], [-6.152, 10.655, 0.0], [1.146, 2.414, 34.546]], "species": ["Ir", "Ir", "Ir", "Ir", "Ir", "Ir", "Hf", "Hf", "Hf", "Ir", "Ir", "Ir", "Si", "Si", "Ir", "Ir", "Ir", "Ir", "Si", "Si", "Si", "Si", "Si", "Si", "Si", "Si", "C", "C", "C", "C", "C", "C", "C", "C", "Si", "Si", "Si", "Si", "Si", "Si", "Si", "Si", "C", "C", "C", "C", "C", "C", "C", "C", "Si", "Si", "Si", "Si", "Si", "Si", "Si", "Si", "C", "C", "C", "C", "C", "C", "C", "C", "Si", "Si", "Si", "Si", "Si", "Si", "Si", "Si", "C", "C", "C", "C", "C", "C", "C", "C", "Si", "Si", "Si", "Si", "Si", "Si", "Si", "Si", "C", "C", "C", "C", "C", "C", "C", "C", "Si", "Si", "Si", "Si", "Si", "Si", "Si", "Si", "C", "C", "C", "C", "C", "C", "C", "C", "Si", "Si", "Si", "Si", "Si", "Si", "Si", "Si", "C", "C", "C", "C", "C", "C", "C", "C", "Si", "Si", "Si", "Si", "Si", "Si", "Si", "Si", "C", "C", "C", "C", "C", "C", "C", "C", "Si", "Si", "Si", "Si", "Si", "Si", "Si", "Si", "Ir", "Ir", "Ir", "Ir", "Ir", "Ir", "Ir", "Ir", "Hf", "Ir", "Hf", "Hf", "Ir", "Ir", "Ir", "Ir", "Ir", "Ir", "Hf", "Hf", "Hf", "Ir", "Ir", "Ir", "Ir", "Ir", "Ir", "Ir", "Ir", "Ir", "Hf", "Hf", "Hf", "Ir", "Ir", "Ir"], "cartesian_positions_angstrom": [[-2.156, 12.662, -15.045], [-2.372, 7.777, -15.007], [-0.371, 4.238, -15.004], [1.951, 5.57, -15.041], [-4.448, 11.328, -14.917], [-0.075, 9.101, -14.859], [-0.211, 6.613, -13.679], [-2.273, 10.25, -13.63], [1.796, 3.145, -13.694], [-0.494, 1.764, -13.606], [-4.597, 8.939, -13.427], [-2.512, 5.286, -13.319], [-2.743, 7.59, -12.696], [-1.849, 12.908, -12.629], [-0.32, 4.133, -12.294], [1.954, 5.469, -12.337], [-0.204, 9.056, -12.093], [-4.296, 11.527, -12.157], [-3.047, 5.332, -10.537], [1.552, 2.682, -10.48], [-1.582, 8.008, -10.394], [-0.011, 5.362, -10.378], [-0.049, 10.691, -10.374], [-3.061, 10.655, -10.361], [-1.532, 2.645, -10.336], [-1.583, 13.287, -10.332], [1.528, 6.257, -9.782], [0.013, 3.539, -9.771], [-1.557, 6.24, -9.789], [0.014, 8.878, -9.773], [1.505, 0.885, -9.753], [3.062, 3.545, -9.737], [-3.109, 8.888, -9.759], [-1.553, 11.534, -9.7], [-1.557, 6.226, -7.893], [1.526, 6.234, -7.878], [-0.006, 8.882, -7.884], [-0.005, 3.553, -7.869], [3.062, 3.549, -7.858], [-3.094, 8.884, -7.864], [-4.62, 11.551, -7.862], [-1.545, 11.54, -7.834], [-0.015, 7.11, -7.263], [-1.545, 4.448, -7.265], [1.527, 4.452, -7.257], [-0.01, 1.78, -7.248], [-3.09, 7.106, -7.254], [-1.545, 9.759, -7.245], [-4.623, 9.776, -7.236], [-3.088, 12.432, -7.233], [-3.083, 12.431, -5.342], [-0.004, 1.778, -5.349], [-1.541, 9.762, -5.348], [-4.618, 9.771, -5.344], [-0.007, 7.106, -5.358], [-3.082, 7.103, -5.354], [1.531, 4.445, -5.354], [-1.543, 4.443, -5.359], [-1.542, 11.542, -4.722], [1.532, 0.89, -4.718], [-0.003, 8.878, -4.724], [-3.08, 8.878, -4.722], [1.534, 6.219, -4.729], [-1.542, 6.216, -4.729], [3.07, 3.555, -4.725], [-0.005, 3.554, -4.727], [-1.538, 11.543, -2.832], [1.538, 0.888, -2.832], [0.0, 8.879, -2.832], [-3.076, 8.879, -2.832], [1.538, 6.215, -2.832], [-1.538, 6.215, -2.832], [3.076, 3.552, -2.832], [0.0, 3.552, -2.832], [0.0, 10.655, -2.209], [-3.076, 10.655, -2.209], [-3.076, 5.327, -2.209], [-1.538, 7.991, -2.209], [-1.538, 2.664, -2.209], [0.0, 5.327, -2.209], [0.0, 0.0, -2.209], [1.538, 2.664, -2.209], [0.0, 10.655, -0.315], [-3.076, 10.655, -0.315], [-3.076, 5.327, -0.315], [-1.538, 7.991, -0.315], [-1.538, 2.664, -0.315], [0.0, 5.327, -0.315], [0.0, 0.0, -0.315], [1.538, 2.664, -0.315], [-1.538, 11.543, 0.315], [1.538, 0.888, 0.315], [0.0, 8.879, 0.315], [-3.076, 8.879, 0.315], [1.538, 6.215, 0.315], [-1.538, 6.215, 0.315], [3.076, 3.552, 0.315], [0.0, 3.552, 0.315], [-1.538, 11.543, 2.203], [1.538, 0.888, 2.203], [0.0, 8.879, 2.203], [-3.076, 8.879, 2.203], [1.538, 6.215, 2.203], [-1.538, 6.215, 2.203], [3.076, 3.552, 2.203], [0.0, 3.552, 2.203], [-3.076, 12.431, 2.826], [0.0, 1.776, 2.826], [-1.538, 9.767, 2.826], [-4.614, 9.767, 2.826], [0.0, 7.103, 2.826], [-3.076, 7.103, 2.826], [1.538, 4.44, 2.826], [-1.538, 4.44, 2.826], [-3.073, 12.435, 4.731], [-0.001, 1.773, 4.725], [-1.544, 9.772, 4.717], [-4.613, 9.774, 4.73], [0.004, 7.092, 4.71], [-3.081, 7.114, 4.729], [1.546, 4.428, 4.734], [-1.544, 4.445, 4.712], [-1.54, 11.547, 5.35], [1.541, 0.891, 5.356], [-0.017, 8.862, 5.317], [-3.07, 8.9, 5.382], [1.551, 6.202, 5.34], [-1.542, 6.231, 5.339], [3.095, 3.549, 5.394], [-0.022, 3.55, 5.333], [-0.018, 8.842, 7.186], [-0.039, 3.557, 7.215], [-1.545, 6.238, 7.229], [1.562, 6.191, 7.231], [-1.524, 11.548, 7.241], [1.547, 0.908, 7.252], [-3.076, 8.914, 7.299], [3.108, 3.543, 7.324], [-0.004, 10.615, 7.756], [-3.072, 5.308, 7.755], [-0.007, 5.352, 7.774], [1.504, 2.69, 7.79], [-3.068, 10.734, 7.942], [-6.07, 10.62, 7.936], [-1.561, 7.993, 7.965], [3.069, 5.315, 7.994], [0.165, 10.214, 9.537], [1.252, 3.049, 9.588], [-3.203, 5.537, 9.585], [0.16, 5.167, 9.613], [-3.038, 11.044, 9.87], [-5.734, 10.456, 9.86], [-1.838, 7.927, 9.945], [2.887, 5.114, 10.042], [2.987, 2.693, 11.045], [-3.854, 9.123, 11.071], [-1.481, 5.738, 11.119], [1.147, 6.578, 11.18], [-1.341, 10.065, 11.239], [0.379, 1.732, 11.236], [-3.699, 6.481, 12.61], [-1.607, 2.796, 12.64], [0.676, 4.162, 12.647], [-1.142, 12.593, 12.694], [-1.366, 7.812, 12.754], [-3.481, 11.311, 12.794], [0.806, 6.63, 13.981], [-1.494, 5.289, 13.957], [-3.575, 8.859, 14.045], [2.834, 3.092, 14.03], [0.538, 1.756, 14.054], [-1.269, 10.213, 14.062], [-1.655, 2.874, 15.398], [-3.681, 6.41, 15.344], [-5.745, 9.968, 15.415], [0.654, 4.205, 15.388], [-1.378, 7.742, 15.444], [-3.438, 11.302, 15.478], [0.534, 1.749, 16.774], [-1.524, 5.318, 16.778], [-3.56, 8.856, 16.829], [2.843, 3.084, 16.821], [0.784, 6.649, 16.791], [-1.25, 10.186, 16.778], [0.674, 4.194, 18.155], [-1.403, 7.755, 18.197], [-3.429, 11.296, 18.224], [-1.641, 2.873, 18.167], [-3.709, 6.428, 18.182], [-5.728, 9.955, 18.216]]}}], "notes_on_the_results": {"notes": ["the search could add or remove atoms at the chemical potentials given, as if from a reservoir, and the interface energy includes what that gained; had the two crystals been their only source, with pure elements left over, the same cells would give 1.81 J/m², or less if those elements reacted in turn"]}, "run_times": ["structure search with the learned potential PET-MAD, 3 runs (74 to 233 atoms): 505 to 826 s each on 16 vCPUs (AMD EPYC, Intel Xeon).", "r²SCAN relaxation in our DFT code, 2 runs (190 to 233 atoms): 356 to 445 s each on 16 vCPUs (AMD EPYC, Intel Xeon).", "r²SCAN single point in our DFT code (233 atoms): 2,436 s on 16 vCPUs (Intel Xeon).", "r²SCAN single point in our DFT code (190 atoms): 314 s on 16 vCPUs (Intel Xeon)."]}